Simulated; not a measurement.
{"series": "Ions by the loss of dmae from MMe3(dmae), in the gas", "what_changes": "the central atom, M", "about": "These values are gathered from the members' own records, and the series may have further members that aren't given here. A pair of members is compared in the methods that have both. The methods disagree on it if two put it in opposite orders, each by more than any stated margin, and it's otherwise too close to tell if one is within that margin. Signs are counted likewise. A percentage is null where the mean size is within the margin. Agreement between methods doesn't show that they're right.", "quantities": [{"quantity": "the threshold at 0 K of dissociative attachment, with the electron on what is lost, in eV", "methods_and_checks": ["A threshold is the least energy that an electron has to bring for the parts at rest, with no barrier or resonance calculated, and a negative one means that the step gives out energy. Single points in PySCF, in a triple-zeta basis with diffuse functions (quadruple zeta for CCSD(T)), on ωB97X-D3(BJ) structures, with a shared spin–orbit shift and, unless the value is vertical, zero-point energy. A member may never have been made. Each ion has the lowest form that any start reached. Other isomers weren't searched for, and may lie lower. Thresholds of attachment aren't checked against measurements."], "members": [{"member": "e⁻ + SiMe3(dmae) → SiMe3 + dmae⁻", "ωB97M-V": 3.37, "PBE0-D3(BJ)": 3.1, "r²SCAN-D4": 2.99, "B2GP-PLYP-D3(BJ)": 3.27}, {"member": "e⁻ + GeMe3(dmae) → GeMe3 + dmae⁻", "ωB97M-V": 2.28, "PBE0-D3(BJ)": 2.16, "r²SCAN-D4": 2.05, "B2GP-PLYP-D3(BJ)": 2.32}, {"member": "e⁻ + SnMe3(dmae) → SnMe3 + dmae⁻", "ωB97M-V": 1.89, "PBE0-D3(BJ)": 1.77, "r²SCAN-D4": 1.67, "B2GP-PLYP-D3(BJ)": 1.91}], "agreement": {"margin": 0.05, "all methods": {"on_each_member's_sign": {"agree": 3, "disagree": 0}, "on_each_pair's_order": {"agree": 3, "disagree": 0}}, "PBE0-D3(BJ) against ωB97M-V": {"on_each_member's_sign": {"agree": 3, "disagree": 0}, "on_each_pair's_order": {"agree": 3, "disagree": 0}, "mean_difference": -0.17, "mean_absolute_difference_as_percent_of_the_mean_size": 6.8, "mean_absolute_difference_in_changes_between_members_as_percent_of_their_mean_size": 10.1}, "r²SCAN-D4 against ωB97M-V": {"on_each_member's_sign": {"agree": 3, "disagree": 0}, "on_each_pair's_order": {"agree": 3, "disagree": 0}, "mean_difference": -0.277, "mean_absolute_difference_as_percent_of_the_mean_size": 11.0, "mean_absolute_difference_in_changes_between_members_as_percent_of_their_mean_size": 10.8}, "B2GP-PLYP-D3(BJ) against ωB97M-V": {"on_each_member's_sign": {"agree": 3, "disagree": 0}, "on_each_pair's_order": {"agree": 3, "disagree": 0}, "mean_difference": -0.0133, "mean_absolute_difference_as_percent_of_the_mean_size": 2.1, "mean_absolute_difference_in_changes_between_members_as_percent_of_their_mean_size": 9.5}}}, {"quantity": "the threshold at 0 K of dissociative ionisation, in eV", "methods_and_checks": ["A threshold is the least energy that an electron has to bring for the parts at rest, with no barrier or resonance calculated, and a negative one means that the step gives out energy. Single points in PySCF, in a triple-zeta basis with diffuse functions (quadruple zeta for CCSD(T)), on ωB97X-D3(BJ) structures, with a shared spin–orbit shift and, unless the value is vertical, zero-point energy. A member may never have been made. Each ion has the lowest form that any start reached. Other isomers weren't searched for, and may lie lower. The check that follows covers only the members that are marked as within it. On 16 measured thresholds of dissociative ionisation (of halomethanes, three hydrides and three carbonyls), ωB97M-V is off by a mean of 0.25 eV (2.1%), which passes the limit of 3% that was set beforehand, as do its trends."], "members": [{"member": "e⁻ + SiMe3(dmae) → SiMe3⁺ + dmae + 2 e⁻", "ωB97M-V": 11.15, "PBE0-D3(BJ)": 10.9, "r²SCAN-D4": 10.79, "B2GP-PLYP-D3(BJ)": 11.26}, {"member": "e⁻ + GeMe3(dmae) → GeMe3⁺ + dmae + 2 e⁻", "ωB97M-V": 10.25, "PBE0-D3(BJ)": 9.99, "r²SCAN-D4": 9.92, "B2GP-PLYP-D3(BJ)": 10.4}, {"member": "e⁻ + SnMe3(dmae) → SnMe3⁺ + dmae + 2 e⁻", "ωB97M-V": 9.93, "PBE0-D3(BJ)": 9.63, "r²SCAN-D4": 9.57, "B2GP-PLYP-D3(BJ)": 10.02}], "agreement": {"margin": 0.05, "all methods": {"on_each_member's_sign": {"agree": 3, "disagree": 0}, "on_each_pair's_order": {"agree": 3, "disagree": 0}}, "PBE0-D3(BJ) against ωB97M-V": {"on_each_member's_sign": {"agree": 3, "disagree": 0}, "on_each_pair's_order": {"agree": 3, "disagree": 0}, "mean_difference": -0.27, "mean_absolute_difference_as_percent_of_the_mean_size": 2.6, "mean_absolute_difference_in_changes_between_members_as_percent_of_their_mean_size": 4.1}, "r²SCAN-D4 against ωB97M-V": {"on_each_member's_sign": {"agree": 3, "disagree": 0}, "on_each_pair's_order": {"agree": 3, "disagree": 0}, "mean_difference": -0.35, "mean_absolute_difference_as_percent_of_the_mean_size": 3.4, "mean_absolute_difference_in_changes_between_members_as_percent_of_their_mean_size": 2.5}, "B2GP-PLYP-D3(BJ) against ωB97M-V": {"on_each_member's_sign": {"agree": 3, "disagree": 0}, "on_each_pair's_order": {"agree": 3, "disagree": 0}, "mean_difference": 0.117, "mean_absolute_difference_as_percent_of_the_mean_size": 1.1, "mean_absolute_difference_in_changes_between_members_as_percent_of_their_mean_size": 4.9}}}, {"quantity": "the threshold at 0 K of dissociative attachment, with the electron on what remains, in eV", "methods_and_checks": ["A threshold is the least energy that an electron has to bring for the parts at rest, with no barrier or resonance calculated, and a negative one means that the step gives out energy. Single points in PySCF, in a triple-zeta basis with diffuse functions (quadruple zeta for CCSD(T)), on ωB97X-D3(BJ) structures, with a shared spin–orbit shift and, unless the value is vertical, zero-point energy. A member may never have been made. Each ion has the lowest form that any start reached. Other isomers weren't searched for, and may lie lower. Thresholds of attachment aren't checked against measurements."], "members": [{"member": "e⁻ + SiMe3(dmae) → SiMe3⁻ + dmae", "ωB97M-V": 4.18, "PBE0-D3(BJ)": 3.95, "r²SCAN-D4": 3.81, "B2GP-PLYP-D3(BJ)": 4.32}, {"member": "e⁻ + GeMe3(dmae) → GeMe3⁻ + dmae", "ωB97M-V": 2.79, "PBE0-D3(BJ)": 2.63, "r²SCAN-D4": 2.42, "B2GP-PLYP-D3(BJ)": 2.98}, {"member": "e⁻ + SnMe3(dmae) → SnMe3⁻ + dmae", "ωB97M-V": 2.06, "PBE0-D3(BJ)": 1.86, "r²SCAN-D4": 1.66, "B2GP-PLYP-D3(BJ)": 2.17}], "agreement": {"margin": 0.05, "all methods": {"on_each_member's_sign": {"agree": 3, "disagree": 0}, "on_each_pair's_order": {"agree": 3, "disagree": 0}}, "PBE0-D3(BJ) against ωB97M-V": {"on_each_member's_sign": {"agree": 3, "disagree": 0}, "on_each_pair's_order": {"agree": 3, "disagree": 0}, "mean_difference": -0.197, "mean_absolute_difference_as_percent_of_the_mean_size": 6.5, "mean_absolute_difference_in_changes_between_members_as_percent_of_their_mean_size": 3.3}, "r²SCAN-D4 against ωB97M-V": {"on_each_member's_sign": {"agree": 3, "disagree": 0}, "on_each_pair's_order": {"agree": 3, "disagree": 0}, "mean_difference": -0.38, "mean_absolute_difference_as_percent_of_the_mean_size": 12.6, "mean_absolute_difference_in_changes_between_members_as_percent_of_their_mean_size": 1.4}, "B2GP-PLYP-D3(BJ) against ωB97M-V": {"on_each_member's_sign": {"agree": 3, "disagree": 0}, "on_each_pair's_order": {"agree": 3, "disagree": 0}, "mean_difference": 0.147, "mean_absolute_difference_as_percent_of_the_mean_size": 4.9, "mean_absolute_difference_in_changes_between_members_as_percent_of_their_mean_size": 3.8}}}]}